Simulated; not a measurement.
{"property": "capture of carriers at a defect's level", "host": "α-quartz SiO₂", "formula": "SiO2", "space_group": "P3_221", "defect": "Ge on a site of Si next to an interstitial H", "symbol": "Ge_Si–H_i", "level": "(+1/0)", "series": ["Capture at the levels of Ge_Si–H_i in α-quartz SiO₂", "Capture at the (+1/0) level of Ge_Si in α-quartz SiO₂, alone and with a neighbouring defect", "Capture at the (+1/0) level of H_i in α-quartz SiO₂, alone and with a neighbouring defect"], "method": "Every value is calculated by DFT, and not measured, in our plane-wave PAW DFT code. Each is under its method's name: the screened hybrid HSE06; DD-r²SCAN, which is r²SCAN with a share of 1/ε∞ = 0.417 of unscreened exact exchange; the middle-range hybrid HISS; or plain r²SCAN, whose gap is too narrow. The cell has 144 sites, on r²SCAN's lattice, with one mean-value k-point and smooth cutoffs centred on 510 eV (HSE06 and HISS) and 540 eV (DD-r²SCAN and r²SCAN). Each charge's start came from a search of many sites, shapes and spins in r²SCAN and HSE06, on an earlier build. HSE06 relaxed those starts. To find two states that a downhill path joins, one charge's structure is then given the other charge and relaxed. Each method relaxed both states at those spins, and followed each along the line through the minima, with closed shells kept unpolarised. Lower electronic states were searched for at both minima's structures, and not at the other points. The points take a looser SCF tolerance than the default, which moved a test's energy by under 0.2 meV. Where the carrier leaves its orbital on the defect, the difference of the two curves is extended as a straight line. Levels have Kumagai and Oba's correction (Phys. Rev. B 89, 195205), and count from that method's own band edges. The ions beyond the cell are added, as a second vibration that a point charge displaces, to the relaxation energies, Huang–Rhys factors, light, barriers and cross-sections. Cross-sections follow Alkauskas, Yan and Van de Walle (Phys. Rev. B 90, 075202), on each method's anharmonic curves. All take HSE06's electron–phonon coupling with the bands within 26 meV of the edge, uncorrected for the cell's charge, and a point charge's Sommerfeld factor at HSE06's harmonic mean mass. That analysis is by our own code. There is no spin–orbit coupling, dispersion term, vibrational entropy or narrowing of the gap by vibrations.", "lab_check": {"result": "This kind missed most of the marks that were set before it was compared with measurements. Only its levels passed. The figures are HSE06's, mostly for Si, Ge and GaN, and no gate oxide or silicon nitride was checked.", "levels": "Passed in HSE06 and DD-r²SCAN, and missed in the other two. 55 of 57 were found, and missed by 0.13 eV on average (10% of the gap), and by up to 0.67. DD-r²SCAN's missed by 0.13, HISS's by 0.18 and r²SCAN's by 0.28. Differences within a host missed by 0.14 eV, which is 90% of their mean size, though those over 0.2 eV had the right sign in 93% of pairs. The only three in oxides (Ga₂O₃ and ZnO) were all about 0.4 eV too shallow (34 to 71% of their depth). HSE06's gaps of GaN and AlN are 8% too narrow, and the other hybrids' 5 to 16% too wide. Oxides' gaps may be further off.", "relaxation_energies": "Missed. 20 were too large by 0.17 eV on average (53% of the measured mean), as an offset and not a factor, and the other hybrids' were larger still. In GaN about 0.07 eV of that comes from how the measured ones are defined. Changes within a host were good to 28%, and those over 0.1 eV had the right sign in 96% of pairs. Ten phonon energies were 37% too low, largely as they leave out the ions beyond the cell.", "light": "Missed. All 16 energies were too low, by 0.45 eV on average (17%; DD-r²SCAN's missed by 12% and HISS's by 11%) and by up to 1.3 in ZnO, though changes over 0.2 eV within a host all had the right sign. Ten widths in GaN were within 11% on average, but their order was unreliable.", "cross_sections": "Missed badly. 30 of 44 got a value. The 16 that release under three times their relaxation energy were off by a median factor of 10, and by up to 10⁵. The other 14 were off by a median factor of about 6,000, and by up to 10¹⁰ or more, nearly all too low, as were all 7 at attractive centres.", "barriers": "Missed. The cross-sections' own had a value for only 11, which missed by 0.02 eV on average, or as much as their size. Of the 16 classical barriers on the curves, 8 were under 0.1 eV, and the rest were 0.12 to 2.3 eV. So a high barrier or a small cross-section here doesn't show that the real capture is slow."}, "known_error": "A random sample, of 69 levels of 25 defects, was repeated in HSE06 in a cell about twice as large, at one k-point. In gaps over 2 eV the levels moved by 0.3% of the gap on average, the relaxation energies by 1.5% of their mean and the barriers by 5% of theirs. In narrower gaps those were 1.3%, 7% and 27%, the last mostly in a few cases. Cross-sections typically moved under twofold, but at worst by over 10⁵ (in Ge). By the later, fuller set of those repeats, about one in nine distances between the minima, and one in seven Huang–Rhys factors, moved by 10% or more. Searching 26 crossings in all coordinates changed their barriers by about 20% of their mean, and lowered 5 by over 0.1 eV. In a small cell, VASP's HSE06 repeated 172 sums of the two relaxation energies to 0.3% of their mean in the wider gaps, and to 0.5% in the narrower. In one more it ended in another electronic state, and was 55% higher. A barrier that rests on an extended curve is rough. Searching 61 defects again, with three times the random moves, found a lower state at 7 of their 183 stable charges (4%).", "definitions": "Q is the mass-weighted distance along the straight line from the higher charge's minimum (x = 0) to the lower's (x = 1). A charge's relaxation energy is its energy at the other's structure above its own minimum. Its phonon energy is from the cell's curvature along Q about that minimum, and its Huang–Rhys factor counts the phonons in its relaxation. A barrier on the curves is the least classical energy at which the two states meet, with the carrier at its band's edge. Tunnelling or a crossing off the line can make a real activation energy far lower, and a repulsive centre's field adds to it. Marcus's is (released − λ)²/4λ, for the mean relaxation energy λ, where the two are within twofold. A capture is inverted if it releases more than the final charge's relaxation energy. Light's energies are vertical ones, between the level and that band's edge. They're given where they lie in the gap and both charges keep the carrier on the defect, and don't show that it glows. A width is at half height, for a Gaussian. It takes one vibration along the line for all those in the cell, and so is narrower than they would give wherever soft and stiff ones both take part. A cross-section is for direct capture by many phonons alone, into one final structure, and is the coefficient over √(3kT/m), with the density-of-states mass. It leaves out capture through excited or hydrogen-like states, other vibrations, Auger capture and light, so a real one can be far larger. The carrier is taken to be in its band, though many oxides trap holes by themselves. A host's atom between the sites, with an empty site beside it, has sometimes just swung aside by about 1 Å, with its bonds whole. A small v is a vacancy.", "notes_with_values_in_HSE06_unless_they_name_another_method": ["Some of these results are doubtful; see the notes after them."], "band_gap_eV": {"HSE06": 7.82, "DD-r²SCAN": 10.58, "HISS": 8.97, "r²SCAN": 6.61}, "level_above_valence_band_eV": {"HSE06": 4.98, "DD-r²SCAN": 6.72, "HISS": 5.8, "r²SCAN": 3.96}, "distance_between_the_minima_u½Å": {"HSE06": 9.25, "DD-r²SCAN": 9.07, "HISS": 9.33, "r²SCAN": 9.26}, "longest_move_of_an_atom_Å": {"HSE06": 0.96, "DD-r²SCAN": 0.93, "HISS": 0.96, "r²SCAN": 0.96}, "part_of_each_relaxation_energy_from_ions_beyond_the_cell_eV": 0.33, "states": [{"charge": 1, "net_spin_μB": 0, "structure_in_HSE06": "One Ge lies on a 4-fold site of Si, with 4 O at 1.69 to 1.88 Å. One H lies between the sites, with 1 O at 0.99 Å. Those two atoms are 2.43 Å apart.", "relaxation_energy_eV": {"HSE06": 3.21, "DD-r²SCAN": 3.54, "HISS": 3.51, "r²SCAN": 3.03}, "phonon_energy_meV": {"HSE06": 35, "DD-r²SCAN": 37, "HISS": 36, "r²SCAN": 35}, "Huang_Rhys_factor": {"HSE06": 84.0, "DD-r²SCAN": 90.0, "HISS": 90.0, "r²SCAN": 80.0}}, {"charge": 0, "net_spin_μB": 1, "structure_in_HSE06": "One Ge lies between the sites, with 3 O at 1.74 to 1.80 Å. One H lies between the sites, with 1 O at 0.96 Å. A 4-fold site of Si is empty, 1.07 Å from the Ge and 1.80 Å from the H. Those two atoms are 2.80 Å apart.", "relaxation_is_a_rough_one_from_an_extended_curve_in": "r²SCAN", "relaxation_energy_eV": {"HSE06": 2.38, "DD-r²SCAN": 2.9, "HISS": 2.76, "r²SCAN": 3.42}, "phonon_energy_meV": {"HSE06": 29, "DD-r²SCAN": 30, "HISS": 30, "r²SCAN": 29}, "Huang_Rhys_factor": {"HSE06": 72.0, "DD-r²SCAN": 89.0, "HISS": 84.0, "r²SCAN": 110.0}}], "electron_capture": {"reaction": "Ge_Si–H_i(+1) + e⁻ → Ge_Si–H_i(0)", "centre": "attractive", "energy_released_eV": {"HSE06": 2.85, "DD-r²SCAN": 3.86, "HISS": 3.17, "r²SCAN": 2.64}, "barrier_rests_on_an_extended_curve_in": "r²SCAN", "barrier_on_the_curves_eV": {"HSE06": "not found, as the level stops moving", "DD-r²SCAN": "not found, as the level stops moving", "r²SCAN": "0.0 to 0.2, by where the extension begins"}, "Marcus's_barrier_eV": {"HSE06": 0.0, "DD-r²SCAN": 0.03, "HISS": 0.0, "r²SCAN": 0.03}, "emitted_light_eV": {"HSE06": 0.47, "DD-r²SCAN": 0.96, "HISS": 0.41}, "absorbed_light_that_frees_the_carrier_eV": {"HSE06": 6.06, "DD-r²SCAN": 7.4, "HISS": 6.67, "r²SCAN": 5.68}, "doubts_on_the_cross_section": "An attractive centre often captures much faster through its hydrogen-like states. A value over 8.7e-14 cm² passes what s-wave scattering allows at 300 K, so it only shows that the capture is very fast.", "direct_multiphonon_cross_section_at_300_K_cm²": {"HISS": 2.6e-12}, "in_HSE06": {"coupling_eV_per_u½Å": 0.04, "coupling_taken_at": "Ge_Si–H_i(0)", "Sommerfeld_factor_at_300_K": 25.0}}, "hole_capture": {"reaction": "Ge_Si–H_i(0) + h⁺ → Ge_Si–H_i(+1)", "centre": "neutral", "energy_released_eV": {"HSE06": 4.98, "DD-r²SCAN": 6.72, "HISS": 5.8, "r²SCAN": 3.96}, "barrier_on_the_curves_eV": {"DD-r²SCAN": "over 2.5"}, "Marcus's_barrier_eV": {"HSE06": 0.43, "DD-r²SCAN": 0.95, "HISS": 0.57, "r²SCAN": 0.04}, "emitted_light_eV": {"HSE06": 1.77, "DD-r²SCAN": 3.18, "HISS": 2.3, "r²SCAN": 0.93}, "its_width_at_0_K_eV": {"HSE06": 0.57, "DD-r²SCAN": 0.61, "HISS": 0.59, "r²SCAN": 0.56}, "absorbed_light_that_frees_the_carrier_eV": {"HSE06": 7.35, "DD-r²SCAN": 9.62, "HISS": 8.56}, "doubts_on_the_cross_section": "With the coupling at Ge_Si–H_i(0) instead, HSE06 gives 5e-23 cm².", "direct_multiphonon_cross_section_at_300_K_cm²": {"HSE06": 2.9e-21, "DD-r²SCAN": "under 1e-24", "HISS": 3e-24, "r²SCAN": 3e-17}, "in_HSE06": {"coupling_eV_per_u½Å": 0.0036, "coupling_taken_at": "Ge_Si–H_i(+1)", "Sommerfeld_factor_at_300_K": 1.0, "coefficient_at_300_K_cm³_per_s": 1.6e-14, "cross_section_cm²": {"150 K": 1.6e-21, "450 K": 7.2e-21}, "its_activation_energy_near_300_K_eV": 0.04}}, "agreement_between_methods": {"the_level_lies": {"in the gap's upper half": "HSE06, DD-r²SCAN, HISS and r²SCAN"}, "the_electron's_capture_is": {"inverted": "HSE06, DD-r²SCAN and HISS", "not inverted": "r²SCAN"}, "the_hole's_capture_is": {"inverted": "HSE06, DD-r²SCAN, HISS and r²SCAN"}, "range_of_λ_among_the_hybrids_as_percent_of_its_mean": 14}, "atoms_in_HSE06": {"orbital_that_takes_the_carrier": "By Löwdin's projections at x = 0.5 and one k-point, which can make like atoms differ, it has 56% on Ge1 (mostly s), 10% on O4 (mostly p), 10% on O3 (mostly p) and 8% on O2 (mostly p), and 1% on the half of the atoms that is furthest from the defect.", "bonds_and_near_distances_that_change_most_Å_from_+1_to_0": ["O1–Ge1 1.881 → 2.914", "Si1–O1 1.733 → 1.607", "O4–Ge1 1.701 → 1.800", "O3–Ge1 1.695 → 1.760", "O2–Ge1 1.691 → 1.743", "Si1–O6 1.578 → 1.610"], "columns": "atom | place at x = 0, in Å from the defect's middle | move to x = 1, in Å | moments at x = 0 and 1, in μB | Bader charges likewise", "nearest_atoms": ["Ge1 | 0.59 0.92 -0.53 | 0.58 0.50 -0.57 | 0.00 0.52 | 2.62 1.96", "H1 | -0.59 -0.92 0.53 | 0.10 0.45 -0.40 | 0.00 0.00 | 0.68 0.64", "O1 | -0.60 0.06 0.65 | 0.06 0.08 0.23 | 0.00 0.00 | -1.42 -1.46", "O2 | 2.03 1.21 0.30 | -0.06 0.19 0.15 | 0.00 0.09 | -1.47 -1.49", "O3 | -0.19 2.37 -0.94 | -0.09 0.05 -0.02 | 0.00 0.12 | -1.46 -1.47", "O4 | 0.59 -0.25 -1.77 | 0.02 0.02 0.21 | 0.00 0.10 | -1.47 -1.48", "O5 | -0.53 -2.84 0.33 | 0.02 -0.23 -0.06 | 0.00 0.00 | -1.67 -1.68", "Si1 | -2.06 0.62 1.38 | 0.07 -0.04 0.03 | 0.00 0.00 | 3.34 3.34", "O6 | -1.70 1.74 2.43 | -0.12 -0.04 0.12 | 0.00 0.00 | -1.67 -1.67", "O7 | 3.06 1.76 -2.85 | 0.17 0.00 -0.12 | 0.00 0.07 | -1.68 -1.68"]}, "curves_in_HSE06": {"columns": "x | Q in u½Å | the cell's energy in eV above its own minimum, of Ge_Si–H_i(+1) | of Ge_Si–H_i(0). Brackets mark a point that the curve leaves out, as one charge's electrons are changing their state there or before it, and a dash one that wasn't obtained.", "points": ["-0.36 | -3.30 | 2.657 | 4.564", "-0.28 | -2.59 | 1.445 | 3.429", "-0.20 | -1.83 | 0.634 | 2.670", "-0.13 | -1.16 | 0.228 | 2.286", "0.00 | 0.00 | 0.000 | 2.043", "0.12 | 1.16 | 0.155 | 2.090", "0.25 | 2.31 | 0.505 | 2.123", "0.38 | 3.47 | 0.917 | 1.909", "0.50 | 4.62 | 1.309 | 1.485", "0.62 | 5.78 | 1.658 | 0.977", "0.75 | 6.94 | 1.992 | 0.492", "0.88 | 8.09 | 2.375 | 0.135", "1.00 | 9.25 | 2.878 | 0.000", "1.13 | 10.45 | 3.586 | 0.161", "1.25 | 11.55 | 4.428 | 0.601", "1.38 | 12.76 | 5.554 | 1.384", "1.53 | 14.12 | 7.012 | 2.562"]}, "host_crystal": {"primitive_cell_Å": ["4.9192 0.0000 0.0000", "-2.4596 4.2602 0.0000", "0.0000 0.0000 5.4160"], "supercell_matrix": [[-2, 1, 0], [-2, -3, 0], [2, 1, 2]], "nearest_image_Å": 13, "means_over_directions_in_r²SCAN": {"optical_permittivity": 2.4, "static_permittivity": 4.5, "mean_longitudinal_optical_phonon_meV": 124}, "masses_of_one_band_and_valley_in_HSE06": {"electron": {"density_of_states": 0.49, "harmonic_mean": 0.49}, "hole": {"density_of_states": 4.2, "harmonic_mean": 3.0}}}, "notes_on_the_results": {"notes_with_values_in_HSE06_unless_they_name_another_method": ["In Ge_Si–H_i(0), Ge has left its site.", "Ge_Si–H_i(0) is never the lowest charge (a negative U), by at least 0.22 eV: +1 and -1 are equal at 4.76 eV from the valence band's edge.", "In HSE06 and DD-r²SCAN the level stops moving along the line before it reaches the conduction band. An excited state, which an extended curve may follow, or other motions could still take it there, so this doesn't show that electrons are captured slowly.", "In HSE06, DD-r²SCAN, HISS and r²SCAN an atom moves by over 0.6 Å, so one straight vibration describes the change only roughly.", "In DD-r²SCAN the bound on the hole's barrier holds only on this straight line. Two parabolas with the mean relaxation energy would cross at under half that height, so a bent path may be far lower.", "In DD-r²SCAN and r²SCAN the carrier changes its orbital on the defect between the minima. The curves keep to one orbital, so barriers beyond that change are less sure.", "A level that involves a strongly relaxed state can depend on the cell. "]}, "run_times": ["HSE06 relaxation and search for lower electronic states in our DFT code, 3 runs (145 atoms): 17 to 23 s each on one H100.", "HSE06 in our DFT code: both charges' relaxations, the points of both curves, and the searches for lower electronic states (145 atoms): 146 s on one H100.", "HSE06 relaxation of the perfect supercell, and band edges in the primitive cell, in our DFT code (144 atoms): 15 s on one H200.", "HSE06 electron–phonon couplings with the band edges in our DFT code (145 atoms): 115 s on one H100.", "DD-r²SCAN in our DFT code: both charges' relaxations, the points of both curves, and the searches for lower electronic states (145 atoms): 218 s on one H100.", "DD-r²SCAN relaxation of the perfect supercell, and band edges in the primitive cell, in our DFT code (144 atoms): 14 s on one H200.", "HISS in our DFT code: both charges' relaxations, the points of both curves, and the searches for lower electronic states (145 atoms): 264 s on one H100.", "HISS relaxation of the perfect supercell, and band edges in the primitive cell, in our DFT code (144 atoms): 24 s on one H200.", "r²SCAN in our DFT code: both charges' relaxations, the points of both curves, and the searches for lower electronic states (145 atoms): 604 s on 32 vCPUs (AMD EPYC 9755).", "r²SCAN relaxation of the perfect supercell, and band edges in the primitive cell, in our DFT code (144 atoms): 10 s on 32 vCPUs (AMD EPYC)."]}